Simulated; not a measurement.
{"formula": "Ca2SiS4", "space_group": "Pnma", "property": "lattice thermal conductivity", "of": {"temperature_K": 300}, "method": {"name": "the phonons' Boltzmann equation with three-phonon, four-phonon and isotope scattering, and wave-like tunnelling between branches, on forces from r²SCAN", "program": "The DFT code, phono3py 4.13 and FourPhonon 1.3, with our own scripts for the force constants", "known_error": "In our test of r²SCAN near 300 K on 44 crystals that are bonded in three dimensions, it lay typically 13% above single crystals' measured values and 50% above polycrystals', and one in ten was off by a factor of 2."}, "notes": ["The crystal is taken as perfectly ordered, and any mixing of its elements on one kind of site, as in a solid solution, would usually lower the conductivity, and greatly if their masses differ widely.", "The conductivity is a mean over directions, for the perfect lattice as it is at 0 K, whether or not that survives to this temperature.", "The force constants were fitted to the forces in 50 randomly displaced supercells, with Born charges found by perturbation theory with r²SCAN.", "The strongest bonds set the cubic forces' share, which says little of a loosely held atom.", "The carriers' medians are weighted by the heat that each mode carries, and that of the free path needn't be the product of the other two. These medians follow whichever modes still carry the heat, so more scattering can raise them.", "Branches are counted from the lowest at each wavevector.", "The phonons' mesh has 189 wavevectors, and a listed mode's share of the heat is that of all its equivalent wavevectors together. The modes nearest Γ also stand for the longer waves that the mesh misses, so their shares, and those of the lowest frequencies, depend on the mesh.", "Tunnelling between branches is in the conductivity, and is left out of the shares of the heat and of the medians.", "The grains' walls are taken to scatter every phonon. The values by axis within one grain have the bulk crystal's tunnelling.", "An element's sites are numbered in the order in which the structure lists them.", "Wavevectors q are in the reciprocal axes of the conventional cell.", "The remaining notes are on the crystal's structure and ground state.", "The gap in r²SCAN is typically 20 to 30% too narrow, by our tests."], "caution": "The crystal's structure or ground state is in some doubt; see the notes after the results.", "values": {"conductivity_W_per_m_K": 3.9, "conductivity_by_axis_W_per_m_K": {"a": 2.6, "b": 3.8, "c": 5.2}, "isotopically_pure_conductivity_W_per_m_K": 3.9, "conductivity_in_100_nm_grains_W_per_m_K": 2.7, "conductivity_by_axis_within_one_100_nm_grain_W_per_m_K": {"a": 1.7, "b": 2.6, "c": 3.7}, "frequency_below_which_heat_is_carried_in_100_nm_grains_cm-1": {"50%": 68, "90%": 168}, "percent_of_heat_by_the_lowest_three_branches_in_100_nm_grains": 43, "lattice_thermal_diffusivity_mm2_per_s": 2.6, "isochoric_heat_capacity_MJ_per_m3_K": 1.47, "heat_carriers": {"median_free_path_nm": 40, "median_speed_km_per_s": 2.6, "median_lifetime_ps": 13, "percent_of_heat_capacity_that_carries_half_the_heat": 1.0}, "frequency_below_which_heat_is_carried_cm-1": {"50%": 50, "90%": 143}, "percent_of_heat_by_frequency_cm-1": {"0 to 20": 8, "20 to 40": 31, "40 to 60": 21, "60 to 80": 11, "80 to 100": 9, "100 to 120": 5, "120 to 140": 4, "140 to 160": 3, "160 to 180": 2, "180 to 200": 1, "over 200": 4}, "percent_of_heat_by_branch": {"1": 20, "2": 22, "3": 16, "4": 5, "5": 3, "6": 2, "7 to 84": 33}, "modes_that_carry_the_most_heat": [{"branch": 3, "at": "q = (0, 0, 1/9)", "equivalent_wavevectors": 2, "frequency_cm-1": 38, "speed_km_per_s": 6.3, "lifetime_ps": 46, "percent_of_heat": 5.1}, {"branch": 2, "at": "q = (1/3, 1/7, 1/9)", "equivalent_wavevectors": 8, "frequency_cm-1": 36, "speed_km_per_s": 2.9, "lifetime_ps": 34, "percent_of_heat": 3.0}, {"branch": 1, "at": "q = (0, 1/7, 0)", "equivalent_wavevectors": 2, "frequency_cm-1": 16, "speed_km_per_s": 2.8, "lifetime_ps": 130, "percent_of_heat": 2.7}, {"branch": 2, "at": "q = (0, 1/7, 1/9)", "equivalent_wavevectors": 4, "frequency_cm-1": 26, "speed_km_per_s": 3.1, "lifetime_ps": 56, "percent_of_heat": 2.6}, {"branch": 2, "at": "q = (1/3, 0, 1/9)", "equivalent_wavevectors": 4, "frequency_cm-1": 30, "speed_km_per_s": 2.8, "lifetime_ps": 50, "percent_of_heat": 2.5}, {"branch": 3, "at": "q = (0, 1/7, 0)", "equivalent_wavevectors": 2, "frequency_cm-1": 32, "speed_km_per_s": 5.3, "lifetime_ps": 30, "percent_of_heat": 2.3}, {"branch": 3, "at": "q = (0, 1/7, 1/9)", "equivalent_wavevectors": 4, "frequency_cm-1": 50, "speed_km_per_s": 5.8, "lifetime_ps": 14, "percent_of_heat": 2.3}, {"branch": 3, "at": "q = (1/3, 0, 0)", "equivalent_wavevectors": 2, "frequency_cm-1": 39, "speed_km_per_s": 4.2, "lifetime_ps": 26, "percent_of_heat": 2.0}], "heat_capacity_weighted_anharmonic_linewidth_percent_of_frequency": 1.4, "cubic_forces_at_classical_thermal_displacements_percent_of_harmonic": 18, "four_phonon_percent_of_heat_carrying_phonons_scattering": 7, "tunnelling_percent_of_conductivity": 8}, "structure": {"cell": {"a": 13.585, "b": 8.19, "c": 6.218}, "sites": [["Ca", "4a", 0, 0, 0], ["Ca", "4c", 0.227, 0.25, 0.4828], ["Si", "4c", 0.4067, 0.25, 0.9055], ["S", "4c", 0.0532, 0.25, 0.7223], ["S", "4c", 0.4074, 0.25, 0.2455], ["S", "8d", 0.167, 0.5438, 0.2688]], "relaxed_in": "r²SCAN", "starting_structure": "a calculated one from the Materials Project"}, "ground_state": {"method": "r²SCAN", "program": "dft", "energy_above_hull_meV_per_atom": 0, "magnetic_order": "none"}, "notes_on_the_results": {"notes": ["The conductivity would be 8% higher without four-phonon scattering, and unchanged in the relaxation-time approximation.", "Our own correction for the longest sound waves, which phono3py's mesh samples poorly, gives 13% of the conductivity.", "Tunnelling isn't calculated again for the mean values without four-phonon scattering, with one isotope of each element and in grains, but is held at 0.32 W/(m K).", "By the fitted force constants, the lowest optical mode at Γ is 48 cm⁻¹, with 51% of its kinetic energy on S (32% on S1 and 13% on S3) and 43% on Ca (40% on Ca1); and the lowest mode of the waves that double the cell, at q = (1/2, 0, 0), is 33 cm⁻¹, moving the atoms mostly along b, with 54% of its kinetic energy on S (23% on S3 and 18% on S1), 35% on Ca (20% on Ca1 and 14% on Ca2) and 11% on Si. Under 40 cm⁻¹ the fit can be off by tens of cm⁻¹, and can hide a weak instability.", "A separate calculation of its harmonic spectrum, by frozen waves, found no imaginary mode at its own wavevectors.", "The remaining notes are on the crystal's structure and ground state.", "Learned potentials relaxed some other structures of this formula and put them higher, and DFT didn't calculate them, so one may still be lower."]}, "run_times": {"this_property": ["Drawing of randomly displaced supercells: 2 s on 4 vCPUs (AMD EPYC).", "r²SCAN single point, 54 runs: from 14 s (84 atoms, 3 k-points) to 81 s (140 atoms, 2×2×2 k-mesh) on 16 vCPUs (AMD EPYC), summing to 24 min.", "r²SCAN DFPT permittivity and Born charges with their ground state (28 atoms, 18 k-points, further k-points of its own for the field's response): 26 s on 16 vCPUs (AMD EPYC).", "phono3py and FourPhonon, phonon Boltzmann transport with three-phonon scattering and randomly sampled four-phonon processes, after a fit of force constants to given forces (28 atoms, 189 three-phonon q-points): 5.1 min on 16 vCPUs (Intel Xeon).", "Together these used 7.8 vCPU-hours."]}}